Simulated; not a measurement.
{"formula": "Ca2Ni4ZnGa3", "space_group": "P-4m2", "property": "relaxed structure and formation energy", "method": {"name": "r²SCAN", "program": "dft", "known_error": "On magnetic metals in our tests, it missed measured formation enthalpies by 0.08 eV per atom and volumes by 2% on average. Its competing phases and elements may have used any of our builds. Put on one zero, their energies agreed within 0.13 meV per atom in nine of ten, but about one magnetic run in fifty ended in another state."}, "notes": ["A learned potential took the relaxation's first steps, and DFT finished it. No distortion of lower symmetry was looked for, except any that an order of spins or orbitals brings, so the crystal may be unstable against one.", "The hull is built from a list of measured and predicted phases of these elements, in the same method. Most of those were relaxed by a learned potential and then loosely by DFT, which in a few left the potential's cell as it was.", "In our tests the cohesive energies of 22 transition metals missed by 0.4 eV per atom on average, and a compound carries its elements' errors in proportion.", "The states at the Fermi level are averaged over about 0.1 eV.", "A label such as Ni1 counts that element's sites, in the structure's order.", "Our list of phases has no other structure of this formula, so none was compared."], "caution": "Some of these results are doubtful; see the notes after them.", "structure": {"cell": {"a": 4.1, "c": 9.723}, "sites": [["Ca", "2g", 0, 0.5, 0.2467], ["Ni", "1a", 0, 0, 0], ["Ni", "1b", 0.5, 0.5, 0], ["Ni", "2g", 0, 0.5, 0.6321], ["Zn", "1c", 0.5, 0.5, 0.5], ["Ga", "1d", 0, 0, 0.5], ["Ga", "2g", 0, 0.5, 0.8761]], "relaxed_in": "r²SCAN", "before_relaxation": {"source": "a calculated one from the Alexandria database", "space_group": "P-4m2", "cell": {"a": 4.123, "c": 9.929}, "sites": [["Ca", "2g", 0, 0.5, 0.2469], ["Ni", "1a", 0, 0, 0], ["Ni", "1b", 0.5, 0.5, 0], ["Ni", "2g", 0, 0.5, 0.6341], ["Zn", "1c", 0.5, 0.5, 0.5], ["Ga", "1d", 0, 0, 0.5], ["Ga", "2g", 0, 0.5, 0.875]]}}, "values": {"formation_energy_eV_per_atom": -0.394, "energy_above_hull_meV_per_atom": 62, "cohesive_energy_eV_per_atom": 3.67, "band_gap_eV": 0.0, "states_at_fermi_level_per_eV_per_atom": 0.51, "unenhanced_sommerfeld_coefficient_mJ_per_K2_per_mol_of_atoms": 1.2, "density_g_per_cm3": 5.99, "volume_Å3_per_atom": 16.35, "magnetic_order": "ferromagnetic", "kind_of_order_is_decided_in_this_method": false, "net_moment_μB_per_formula_unit": 0.56, "dimensions_of_bonding": 3, "is_polar": false, "nearest_neighbours_Å": {"Ni–Ga": 2.37, "Ni–Zn": 2.42, "Ca–Ni": 3.13}, "neighbours": {"Ca": "8 Ni (4 at 3.13 and 4 at 3.16 Å), 6 Ga (4 at 3.14 and 2 at 3.20 Å) and 2 Zn at 3.20 Å", "Ni1 and Ni2": "4 Ga at 2.38 Å, 4 Ni at 2.90 Å and 4 Ca at 3.16 Å [distorted cuboctahedron]", "Ni3": "3 Ga (1 at 2.37 and 2 at 2.42 Å), 2 Zn at 2.42 Å and 4 Ca at 3.13 Å", "Zn": "4 Ni at 2.42 Å, 4 Ga at 2.90 Å and 4 Ca at 3.20 Å [distorted cuboctahedron]", "Ga1": "4 Ni at 2.42 Å, 4 Zn at 2.90 Å and 4 Ca at 3.20 Å [distorted cuboctahedron]", "Ga2": "5 Ni (1 at 2.37 and 4 at 2.38 Å) and 4 Ca at 3.14 Å"}, "shortest_distances_of_other_pairs_Å": {"Ga–Ga": 3.77}, "lowest_mixture_of_other_formulas": [{"formula": "CaNi3Ga2", "space_group": "P6/mmm", "share_of_atoms": 0.471, "formation_energy_eV_per_atom": -0.461, "structure_is_from": "OQMD"}, {"formula": "Ca3Ni4Ga4", "space_group": "I-43m", "share_of_atoms": 0.393, "formation_energy_eV_per_atom": -0.508, "structure_is_from": "the Materials Project"}, {"formula": "Ca2Ni3Zn14", "space_group": "R-3m", "share_of_atoms": 0.136, "formation_energy_eV_per_atom": -0.284, "structure_is_from": "our own calculations"}], "energy_above_that_mixture_meV_per_atom": 62}, "notes_on_the_results": {"notes": ["The formation energy is relative to fcc Ca, ferromagnetic fcc Ni, hcp Zn and α-Ga.", "The magnetic order is undecided, since the lowest states are too close to rank with confidence. DFT often gives a metal weak moments that the real one lacks, so this one's may not be real."]}, "run_times": {"relaxation_and_ground_state": ["The learned potential PET-OMat, first guess at the structure, which DFT may not use (10 atoms): 8 s on 4 vCPUs (AMD EPYC).", "r²SCAN single point, 13 runs: from 11 s (10 atoms, 196 k-points, light settings) to 60 s (20 atoms, 98 k-points, spin-polarised, light settings) on 4 vCPUs, summing to 5.8 min.", "r²SCAN single point, 9 runs (spin-polarised): from 20 s (10 atoms, 576 k-points) to 53 s (40 atoms, 50 k-points, light settings) on 16 vCPUs (AMD EPYC), summing to 5.0 min.", "r²SCAN relaxation, 3 runs (10 atoms, spin-polarised): from 31 s (256 k-points, 7 steps) to 39 s (576 k-points, 5 steps) on 16 vCPUs (AMD EPYC), summing to 1.8 min.", "r²SCAN single point with band energies (10 atoms, 576 k-points, bands at 148 k-points, spin-polarised): 38 s on 16 vCPUs (AMD EPYC).", "Together these used 2.4 vCPU-hours."]}}